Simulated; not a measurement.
{"formula": "LuMnO3", "space_group": "P6_3cm", "property": "relaxed structure and ground state", "method": {"name": "r²SCAN+rVV10", "program": "dft", "in_general": "The crystal is relaxed with density functional theory in a plane-wave PAW code, using r²SCAN+rVV10, with spin. That is r²SCAN, a meta-GGA functional, with the nonlocal rVV10 term for dispersion forces. DFT starts from a learned potential's guess (PET-MAD or PET-OMat) where that lies near the starting structure, and from the starting structure too where the guess goes far. A few collinear magnetic orders are tried wherever a moment survives, and the relaxation keeps the starting symmetry unless such an order lowers it. All this is at 0 K, for perfectly ordered crystals, without zero-point energy, spin–orbit coupling or a Hubbard U."}, "structure": {"cell": {"a": 5.983, "c": 11.373}, "sites": [["Lu", "2a", 0, 0, 0], ["Lu", "4b", "1/3", "2/3", 0.0476], ["Mn", "6c", 0.3336, 0, 0.2772], ["O", "2a", 0, 0, 0.3023], ["O", "4b", "1/3", "2/3", 0.256], ["O", "6c", 0.3029, 0, 0.1132], ["O", "6c", 0.3632, 0, 0.4408]], "relaxed_in": "r²SCAN+rVV10", "starting_structure": "a measured one from the Crystallography Open Database", "before_relaxation": {"space_group": "P6_3cm", "cell": {"a": 6.038, "c": 11.361}, "sites": [["Lu", "2a", 0, 0, 0], ["Lu", "4b", "1/3", "2/3", 0.0436], ["Mn", "6c", 0.3355, 0, 0.2747], ["O", "2a", 0, 0, 0.3024], ["O", "4b", "1/3", "2/3", 0.2549], ["O", "6c", 0.307, 0, 0.1097], ["O", "6c", 0.3614, 0, 0.4377]]}}, "values": {"volume_Å3_per_atom": 11.75, "density_g_per_cm3": 7.85, "formation_energy_eV_per_atom": -3.085, "cohesive_energy_eV_per_atom": 6.4, "band_gap_eV": 1.0, "least_direct_gap_eV": 1.0, "magnetic_order": "ferrimagnetic", "net_spin_moment_μB_per_formula_unit": 1.33, "largest_atomic_spin_moment_μB": 3.16}, "measured": ["Measured at 293 K: a = 6.038 Å and c = 11.361 Å (Acta Crystallographica E, 2001; COD 2200582). The relaxed volume is 1.7% smaller. In the measured cell, the relaxed fractional coordinates put every atom within 0.03 Å of its measured place."], "notes_on_the_results": {"notes": ["Relaxed LuMnO₃: space group P6_3cm, 30 atoms in the primitive cell, 11.75 Å³ per atom, 7.85 g/cm³", "Neighbours: Lu1 and Lu2 have 7 O at 2.22 to 2.37 Å. Mn has 5 O (2 at 1.87, 2 at 2.01 and 1 at 2.02 Å) [MnO₅ trigonal bipyramid]. O1 and O2 have 3 Mn at 2.01 to 2.02 Å and 1 Lu at 2.25 to 2.37 Å. O3 and O4 have 1 Mn at 1.87 Å and 3 Lu at 2.22 to 2.28 Å. The shortest Lu–Mn distance is 3.23 Å, Mn–Mn 3.45 Å and Lu–Lu 3.45 Å.", "Formation energy: −3.085 eV per atom, from hcp Lu (space group P6_3/mmc, ferromagnetic in r²SCAN+rVV10, unlike the real metal; the moments lower it by about 25 meV per atom), antiferromagnetic δ-Mn (space group Im-3m, lower in r²SCAN+rVV10 than its usual form) and O₂ molecules.", "Magnetism: ferrimagnetic, with a net moment of 1.33 μB per formula unit (μ₀M = 0.264 T). Spins are opposed in 2/3 of the Mn–Mn pairs at 3.45 Å. The moments within atomic spheres, whose radii are about 0.4 of each atom's shortest bond and so grow with it, are Mn 3.16 and −3.08 μB.", "This is the lowest state found from 13 collinear starts. On the structure relaxed from parallel spins, rougher runs with fewer k-points give the states these energies in meV per Mn, by the share of Mn–Mn pairs that are opposed: this order (2/3 at 3.47 Å and 2/9 at 6.02 Å), −60; 2/3 at 3.47 Å and 28% at 6.02 Å, −60; 2/3 at 3.47 Å and 2/3 at 6.02 Å, −57; 4/9 at 3.47 Å and 4/9 at 6.02 Å, −36; parallel, 0. With each relaxed and with the full k-points, this state lies 64 meV per Mn below parallel spins. The list leaves out further states, from −36 up. In the list, the state at 0 is a metal.", "Band gap (r²SCAN+rVV10): 1.00 eV, direct, at Γ. Both edges belong to the majority spin."], "on_the_method": {"caveats": ["Its ground state is ferrimagnetic by opposed spins, unequal in size or number, on sites that are all alike in the starting structure."]}}, "run_times": {"this_calculation": ["r²SCAN+rVV10 single point (30 atoms, 32 k-points, spin-polarised): 32 s on 4 vCPUs (AMD EPYC).", "r²SCAN+rVV10 single point, 19 runs (spin-polarised): from 15 s (30 atoms, 75 k-points, light settings) to 2.0 min (60 atoms, 54 k-points, light settings) on 16 vCPUs, summing to 15 min.", "r²SCAN+rVV10 relaxation, 3 runs (spin-polarised, 5 steps): from 65 s (30 atoms, 144 k-points) to 77 s (30 atoms, 75 k-points) on 16 vCPUs, summing to 3.5 min.", "r²SCAN+rVV10 single point with band energies, 2 runs (30 atoms, 144 k-points, spin-polarised): 39 s (bands at 5 k-points) and 2.8 min (bands at 110 k-points) on 16 vCPUs.", "Together these used 5.9 vCPU-hours."]}}